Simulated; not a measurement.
{"formula": "Ba2Mn2Sb2O", "space_group": "P6_3/mmc", "property": "band gap", "method": {"name": "HSE06, without phonons or spin–orbit coupling, but for the values that name the coupling", "program": "dft", "known_error": "In our tests on 44 magnetic insulators of 3d metals, HSE06 missed the measured gap, mostly an edge of absorption, by 0.7 eV on average, and was usually too wide."}, "notes": ["Whether the gap is direct is judged in the zone of the magnetic cell, which is twice as large as the crystal's primitive cell and folds its bands.", "That is with the moments along c, and is only an estimate, since a magnet's band edges may be other states in the two methods.", "The remaining notes are on the crystal's structure and ground state.", "A non-collinear magnetic order, of which none was calculated, may be lower.", "r²SCAN+rVV10 can choose the wrong magnetic order, or give one to a crystal that really has none."], "caution": "The crystal's structure or ground state is in some doubt; see the notes after the results.", "values": {"band_gap_eV": 1.33, "gap_type": "indirect", "least_direct_gap_eV": 1.62, "band_gap_with_spin_orbit_eV": 1.29}, "measured": ["Measured: band gap 0.59 eV (single crystal, transport gap).", "Measured: band gap 0.61 eV (single crystal, transport gap)."], "structure": {"cell": {"a": 4.703, "c": 19.81}, "sites": [["Ba", "2a", 0, 0, 0], ["Ba", "2b", 0, 0, 0.25], ["Mn", "4f", "1/3", "2/3", 0.1506], ["Sb", "4f", "1/3", "2/3", 0.6147], ["O", "2c", "1/3", "2/3", 0.25]], "relaxed_in": "r²SCAN+rVV10", "starting_structure": "a measured one from the Crystallography Open Database"}, "ground_state": {"method": "r²SCAN+rVV10", "program": "dft", "energy_above_hull_meV_per_atom": 0, "band_gap_eV": 0.93, "band_gap_with_spin_orbit_eV": 0.89, "magnetic_order": "antiferromagnetic"}, "notes_on_the_results": {"notes": ["The gap with spin–orbit coupling is HSE06's, less the 0.04 eV that the coupling takes from the gap in r²SCAN+rVV10 on this structure.", "The remaining notes are on the crystal's structure and ground state.", "In its magnetic order, a distortion strains the crystal by up to 0.4% and shifts atoms by up to 0.02 Å, which is averaged out in the structure that is given."]}, "run_times": {"this_property": ["HSE06 single point with band energies (28 atoms, 18 k-points, bands at 2 k-points, spin-polarised): 62 s on 32 vCPUs (AMD EPYC).", "PBEsol+U single point (28 atoms, 6 k-points, spin-polarised): 15 s on 4 vCPUs (AMD EPYC).", "HSE06 single point (28 atoms, 18 k-points, spin-polarised): 9.2 min on 32 vCPUs (AMD EPYC).", "Together these used 5.5 vCPU-hours."]}}